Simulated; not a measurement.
{"formula": "Rb2LiScCl6", "space_group": "Fm-3m", "property": "effective masses", "method": {"name": "r²SCAN+rVV10 without spin–orbit coupling or phonons, as the bare bands' conductivity masses, averaged over each edge's carriers at 300 K", "program": "The DFT code and BoltzTraP2 26.3.1"}, "notes": ["The distance to the next band is the least at one k-point, among the states within 0.1 eV of the edge.", "Spin–orbit coupling splits a degenerate valence top, and in our tests on nine cubic crystals made the holes' density-of-states mass 1.8 times lighter.", "The remaining notes are on the crystal's structure and ground state.", "The gap of a halide in r²SCAN+rVV10 is typically 25 to 35% too narrow, by our tests."], "caution": "Some of these results are doubtful; see the notes after them.", "structure": {"cell": {"a": 10.005}, "sites": [["Rb", "8c", 0.25, 0.25, 0.25], ["Li", "4a", 0, 0, 0], ["Sc", "4b", 0.5, 0.5, 0.5], ["Cl", "24e", 0.2526, 0, 0]], "relaxed_in": "r²SCAN+rVV10", "starting_structure": "a calculated one from the Materials Project"}, "values": {"electron_mass_mₑ": 3.4, "electron_density_of_states_mass_mₑ": 10, "effective_density_of_conduction_states_at_300_K_per_cm3": 8.2e+20, "conduction_bottom_at": "Γ", "distance_to_the_next_conduction_band_eV": 0.0, "hole_mass_mₑ": 1.8, "hole_density_of_states_mass_mₑ": 7.3, "effective_density_of_valence_states_at_300_K_per_cm3": 4.9e+20, "valence_top_at": "Γ", "distance_to_the_next_valence_band_eV": 0.0}, "ground_state": {"method": "r²SCAN+rVV10", "program": "dft", "energy_above_hull_meV_per_atom": 0, "magnetic_order": "none"}, "notes_on_the_results": {"notes": ["Three bands meet at the conduction bottom, to within 5 meV.", "Three bands meet at the valence top, to within 5 meV."], "on_the_method": {"known_error": "We have no test on bands as narrow as its electrons', whose masses depend strongly on the functional, and whose real carriers often hop as small polarons, while in our tests the holes' masses of nine semiconductors were 13% off HSE06's."}}, "run_times": {"this_property": ["r²SCAN+rVV10 single point with band energies, 3 runs (10 atoms, 4×4×4 k-mesh): from 6 s (bands at 1 k-point) to 8 s (bands at 16 k-points) on 4 vCPUs (AMD EPYC), summing to 21 s.", "r²SCAN+rVV10 single point with band energies, 4 runs (10 atoms, 4×4×4 k-mesh): from 6 s (bands at 76 k-points) to 12 s (bands at 320 k-points) on 16 vCPUs (AMD EPYC), summing to 34 s.", "BoltzTraP2, band interpolation and Boltzmann transport (10 atoms, 9 bands, 236 irreducible k-points): 11 s on 4 vCPUs (Intel Xeon).", "Together these used 11 vCPU-minutes."]}}